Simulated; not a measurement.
{"material": "amorphous Be₀.₇Sr₀.₃O₁ on GaN", "family": "amorphous insulators on GaN and silicon carbide", "design": {"channel": "GaN", "host": "Be", "guest": "Sr", "share": 0.3, "nitrogen": 0}, "what": "band alignment of amorphous Be₀.₇Sr₀.₃O₁ on GaN(0001)", "method": "The line-up is the mean of 10 stacks in r²SCAN, and the insulator's edges are the median of 6 vibrating cells in dielectric-dependent PBE0. All were quenched with the learned potential PET-MAD. The channel's edges are HSE06's, with spin–orbit coupling. The code is our DFT code, but for the channel's lattice and spin–orbit shift and the permittivity, which are VASP's. The interfaces are abrupt, with no interlayer. A stack has a gap if r²SCAN gives it over 0.3 eV at its one k-point. The others are averaged in, and the barriers are unsound if they are the majority. The optical permittivity is from r²SCAN in VASP.", "check_against_measurements": {"summary": "Barriers for holes were compared with 18 photoemission values from three groups, mostly of simple oxides on GaN. A change of insulator within one group's values was 0.63 eV off, against 1.03 eV for predicting no change, but among the metal oxides alone it was hardly better than predicting no change. Barriers for electrons failed the same check (1.6 eV off, no better than no change), and oxynitrides, the interface's own dipole and the other properties are unchecked.", "properties": {"barrier for holes": {"bar": "missed, with an error in a change of 0.63 eV, where 0.5 was allowed and predicting no change gives 1.03", "least_change_taken_as_resolved": "0.65 eV"}}, "failed": {"barrier for electrons": "an error in a change of 1.63 eV, against a bar of 0.50 and 1.60 for predicting no change"}}, "known_limit": "Against 12 measured cases on GaN and SiC, ten of this method's conduction edges were within about 0.8 eV, as often high as low. MgO's was about 3 eV too low, and that of an oxide of Al and Ti 1.5 eV too high. So a change in the barrier for electrons between insulators was no better than predicting none.", "caveats": ["By our own rule, a cell is partly crystallised if its cations' strongest Bragg peak is over half a perfect crystal's. Glassy ones have 0.15 to 0.4 of it, and some lie between.", "The hybrid's gaps of these glasses can miss those of real films by about 2 eV either way. Silica's is 9.9 eV against a measured 8.9 (Afanas'ev and Stesmans, 2000), and MgO's barriers on GaN are 2.3 eV for holes and 0.1 for electrons, against a measured 1.2 and 2.8 (Supardan and colleagues, 2019)."], "percent_of_stacks_with_a_gap": 100.0, "channel_gap_ev": 3.154, "values": {"electron_barrier_ev": 1.837, "hole_barrier_ev": 1.585, "insulator_gap_ev": 6.576, "density_g_cm3": 3.394, "optical_permittivity": 2.82}, "standard_errors_of_sampling": {"electron_barrier_ev": 0.206, "hole_barrier_ev": 0.145, "insulator_gap_ev": 0.137, "density_g_cm3": 0.039, "optical_permittivity": 0.026}, "partly_crystallised_but_counted_with_the_rest": {"stacks": "0 of 10", "cells_of_the_glass": "0 of 6"}, "definitions": "The barrier for holes is the channel's valence edge less the insulator's, and that for electrons is the insulator's conduction edge less the channel's. By our own rule, the glass's valence edge passes over one filled level for every 20 anions, which in oxides usually puts it 0.2 to 0.7 eV under the highest, and with nitrogen can put it further. Its conduction edge passes over up to as many empty levels that are spread over fewer than ten atoms.", "run_times": ["r²SCAN and HSE06 on the channel's crystal in our DFT code (4 atoms): 11 s on 16 vCPUs (Intel Xeon).", "melt, quench and vibrations of the glass with PET-MAD, 6 runs (132 atoms): 1,200 to 2,584 s each on 4 vCPUs (AMD EPYC, Intel Xeon).", "r²SCAN relaxation of the glass in our DFT code, 6 runs (132 atoms): 157 to 358 s each on 16 vCPUs (AMD EPYC, Intel Xeon).", "levels of the glass in our DFT code, once with HSE06 and twice with dielectric-dependent PBE0, 6 runs (132 atoms): 187 to 289 s each on 16 vCPUs (AMD EPYC, Intel Xeon).", "melt and quench of the insulator on the channel with PET-MAD, 10 runs (317 atoms): 749 to 1,668 s each on 16 vCPUs (AMD EPYC, Intel Xeon).", "r²SCAN relaxation of the stack in our DFT code, 10 runs (407 atoms): 476 to 1,625 s each on 16 vCPUs (AMD EPYC, Intel Xeon)."]}